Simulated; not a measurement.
{"formula": "HfZr3O8", "space_group": "I-42m", "property": "point defect", "of": {"defect": "Al on Hf's site"}, "method": {"name": "HSE06 supercell at one k-point, with the atoms relaxed from where r²SCAN left them after a search in PBEsol, and corrected for its size, with r²SCAN's changes of energy in a larger supercell of 144 atoms", "program": "VASP 6.6.1, with our DFT code for the band gap and the permittivities, and pydefect 0.10.1 for the correction", "known_error": "Only two deep acceptors' levels were checked, which were 0.06 and 0.13 eV deeper than measured; those tests had no larger supercell and no relaxation in the hybrid."}, "notes": ["Charges from +3 to −1 were calculated, in a supercell of 60 atoms whose images lie 9.6 Å apart. There, at one mean-value k-point, away from Γ, VASP relaxed 20 defect structures with PBEsol, and then, with r²SCAN, the best at each charge that the defect held. A relaxation stops, often at its first step in the second functional, once it is predicted to gain under 4 meV more in the first or 8 meV in the second, and that gain is counted. One that runs out of steps may have up to 50 meV left. The size correction (after Kumagai and Oba) uses a static permittivity of 18 to 86 by axis.", "The remaining notes are on the crystal's structure and ground state.", "The gap in r²SCAN is typically 20 to 30% too narrow, by our tests."], "caution": "Some of these results are doubtful; see the notes after them.", "values": {"host_band_gap_eV": 5.84, "stable_charges": [3, 1, -1], "further_charges_may_be_stable": true, "transition_levels": [{"charges": "+3/+1", "above_valence_band_eV": 1.03, "below_conduction_band_eV": 4.81}, {"charges": "+1/-1", "above_valence_band_eV": 1.51, "below_conduction_band_eV": 4.33}]}, "structure": {"cell": {"a": 5.084, "c": 10.444}, "sites": [["Hf", "2a", 0, 0, 0], ["Zr", "2b", 0, 0, 0.5], ["Zr", "4d", 0, 0.5, 0.25], ["O", "8i", 0.2487, 0.2487, 0.098], ["O", "8i", 0.2501, 0.2501, 0.8487]], "relaxed_in": "r²SCAN", "starting_structure": "an ordered model of a disordered alloy, made by putting other elements into a structure from the Materials Project or the Crystallography Open Database and relaxing it with the learned potential PET-OMat"}, "ground_state": {"method": "r²SCAN", "program": "our DFT code", "energy_above_hull_meV_per_atom": 32, "magnetic_order": "none"}, "notes_on_the_results": {"notes": ["VASP then relaxed the perfect cell and five of the defect's structures in HSE06, on the same lattice. The perfect cell's atoms hardly moved. The valence-band top is the perfect cell's highest level, moved by r²SCAN's step from its k-point to the true top. The gap of 5.84 eV is HSE06's by our DFT code on r²SCAN's structure, plus the 0.01 eV by which relaxing widened it at the cell's k-point. These values leave out spin–orbit coupling, which hardly changes the ground state's gap.", "With r²SCAN, VASP also relaxed the states that are stable or nearly so in a larger supercell, of 144 atoms whose images lie 12.0 Å apart, and corrected them likewise. That changed their energies by +0.36 eV at +3, +0.24 eV at +2, −0.10 eV at +1, −0.10 eV at 0 and +0.07 eV at −1. HSE06 wasn't run in that cell, and its energies at those charges are given the same changes. A still larger cell might move a level by up to as much again, either way.", "As the Fermi level rises through the gap, the defect's charge goes from +3 to +1, then −1. (+3/+1) lies 1.03 eV above the valence-band top and 4.81 eV below the conduction-band bottom. It takes more than one electron at once, but there the charge +2 lies 0.01 eV higher, so near that a negative U isn't shown. (+1/−1) lies 1.51 eV above the valence-band top and 4.33 eV below the conduction-band bottom. It takes more than one electron at once (negative U), and there the charge 0 lies 0.55 eV higher.", "Counting from the valence-band top, the study from r²SCAN's energies, in HSE06's gap of 5.83 eV on r²SCAN's structure, has (+3/+2) at 0.85 eV; (+2/+1) at 1.01 eV; (+1/−1) at 1.37 eV.", "At a charge of −1, it has 4 O at 1.84 Å, where Hf had 8 O at 2.06 to 2.40 Å. At a charge of +1, it has 6 O at 1.81 to 2.52 Å, where Hf had 8 O at 2.06 to 2.40 Å, and lies 0.5 Å off the site, and one O atom has moved 1.2 Å off its site. At a charge of +3, it has 5 O at 1.81 to 1.96 Å, where Hf had 8 O at 2.06 to 2.40 Å, and lies 0.8 Å off the site, and one O atom has moved 1.1 Å towards the defect's site.", "The defect's own relaxation in HSE06 gained 0.08 eV at +3, 0.06 eV at +2, 0.03 eV at +1, 0.03 eV at 0 and 0.01 eV at −1.", "This Al has no valence electron left to give once the defect's charge is −1, so at +1 and +3 the further holes are on the host's atoms, some of which may have formed a new bond. Only the nearest neighbours are listed, so longer bonds may be left out.", "HSE06 often makes so wide a gap too narrow, by a few tenths of an eV or, in the widest, by over 2 eV, so levels may lie further from one edge or both than is given, and one just inside the true gap may be missed."]}, "run_times": {"this_property": ["Our DFT code, HSE06 single point with band energies (12 atoms, 75 k-points, bands at 7 k-points): 78 s on 16 vCPUs (AMD EPYC).", "Our DFT code, r²SCAN single point with band energies (12 atoms, 147 k-points, bands at 4 k-points): 10 s on 4 vCPUs (AMD EPYC).", "Our DFT code, r²SCAN DFPT Γ-point phonons, permittivity and Born charges with their ground state (12 atoms, 75 k-points, 75-point k-mesh for the density and further k-points of its own for the field's response): 21 s on 16 vCPUs (AMD EPYC).", "pydefect, finite-size charge corrections, 28 runs: 1 to 4 s each on 4 vCPUs (AMD EPYC), summing to 63 s.", "Its runs, timed or not, include those on the perfect crystal, and the semilocal search for the defect's structures."]}}